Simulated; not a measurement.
{"formula": "Rb4Y3PuSe8", "space_group": "R-3m", "property": "refractive index and optical absorption", "method": {"name": "r²SCAN+rVV10 by independent particles, moved to HSE06's gap, without excitons, local fields, phonons or spin–orbit coupling", "program": "dft", "known_error": "We have no test on magnets, and in our tests on 54 other crystals with direct gaps over 1.2 eV, it missed the refractive index measured below the gap by 3% on average."}, "notes": ["Spin–orbit coupling, which is left out, splits a partly filled f shell, and may change the gap and this spectrum markedly.", "The onsets share the error of HSE06's gap. We have no test on such magnets, and in our tests on four magnetic dioxides of actinides HSE06 missed the measured gap by 0.3 eV on average.", "Coordinates of k are in the reciprocal axes of the conventional cell.", "The remaining notes are on the crystal's structure and ground state.", "A partly filled 5f shell has several states in r²SCAN, and a calculation can end in one that is up to 0.1 eV per atom above the lowest, with another gap and another ranking of the magnetic orders.", "r²SCAN puts the filled 5f levels of plutonium too high and the empty ones too low, so the real gap may be much wider than r²SCAN's.", "With spin–orbit coupling a gap in r²SCAN+rVV10 is usually too narrow, so it needn't be nearer the real one than the gap without.", "r²SCAN+rVV10 can choose the wrong magnetic order, or give one to a crystal that really has none."], "caution": "Some of these results are doubtful; see the notes after them.", "values": {"refractive_index_at_long_wavelengths": 2.19, "electronic_permittivity": 4.79, "refractive_index_at_589_nm": 2.3, "refractive_index_at_589_nm_by_polarisation": {"across c": 2.36, "along c": 2.19}, "birefringence_at_long_wavelengths": 0.12, "birefringence_at_589_nm": 0.171, "abbe_number": null, "onset_of_direct_absorption_at_1_per_μm_eV": 2.5, "onset_above_band_gap_eV": 0.25, "onset_of_direct_absorption_at_10_per_μm_eV": 3.9, "direct_absorption_at_589_nm_per_μm": 0, "efficiency_of_an_ideal_solar_cell_0.5_μm_thick_by_direct_absorption_percent": 10.1}, "structure": {"cell": {"a": 8.463, "c": 23.649}, "sites": [["Rb", "3a", 0, 0, 0], ["Rb", "9e", 0.5, 0, 0], ["Y", "9d", 0.5, 0, 0.5], ["Pu", "3b", 0, 0, 0.5], ["Se", "6c", 0, 0, 0.2325], ["Se", "18h", 0.1642, 0.8358, 0.1006]], "relaxed_in": "r²SCAN+rVV10", "starting_structure": "a calculated one from the Alexandria database"}, "ground_state": {"method": "r²SCAN+rVV10", "program": "dft", "energy_above_hull_meV_per_atom": 0, "magnetic_order": "ferromagnetic", "kind_of_order_is_decided_in_this_method": false}, "notes_on_the_results": {"notes": ["Every transition is moved up by 1.24 eV, which makes the least direct gap 2.26 eV, as in HSE06. That is also its band gap. The calculated cell is nearly 4 copies of a smaller one, whose bands it folds together, so the least direct gap here may be an indirect gap of that smaller cell.", "The transition across r²SCAN+rVV10's least direct gap, at the zone-boundary point k = (0.5, 0, 0.5) in this cell's folded zone, is forbidden or nearly so: its Kane energy 2|p|²/m is under 0.01 eV. The first transition at that point whose mean Kane energy is 1 eV or more lies 1.84 eV higher.", "Some polarisation reaches 1 per μm at 2.49 eV, and at 3.14 eV all of them do, a spread of 0.65 eV. By axis, it is first reached at 2.49 eV across c and 2.94 eV along c. In between, the strongest absorption falls back to 0.98 per μm, at 2.77 eV.", "Up to 9 eV, the mean ε₂, smoothed by 0.1 eV, has peaks of 6.3 at 5.0 eV and 7.2 at 8.1 eV.", "The mean index rises by 0.1207 from 656 to 486 nm, for an Abbe number of 10.8, which doesn't count, since the crystal absorbs at or near those wavelengths.", "Sunlight (AM1.5G) offers 9.7 mA/cm² above the band gap of 2.26 eV, of which a film 500 nm thick on a mirror, with no reflection at its front, absorbs 5.6. With only the radiative loss of a perfect absorber with that gap, a film's efficiency would be 10.1%. That is as uncertain as the absorption near the edge.", "The shift exceeds the gap that it corrects, so the strength of the absorption near the edge is uncertain. Where that absorption is strong, the index is uncertain too, even at long wavelengths. In a magnet one shift for all transitions is crude, and those within an ion's own shell, which colour many such crystals, are missing. Its magnetic order, with its orbitals, has less symmetry than the given structure, and so adds to any difference between polarisations. Domains, or warmth, would average that part out. With Pu, spin–orbit coupling could lower the edge by anything from almost nothing to about 1.2 eV, and no value from this spectrum is corrected for that. If p, d or f levels of Pu form a band edge, spin–orbit coupling mixes them, which can brighten a weak or forbidden transition, though not one that parity forbids, and can shrink the spread between polarisations. r²SCAN+rVV10 misplaces the f levels of Pu, so the transitions from or to them are unreliable.", "The order of its spins splits polarisations that the given structure makes alike, so the spread of the onsets is unsure, and the birefringence may owe something to that order.", "The remaining notes are on the crystal's structure and ground state.", "The ground state's moments on plutonium are the spins alone, without the orbital moments that spin–orbit coupling brings. The real moments on plutonium, and their order, may be quite different, or they may vanish.", "The magnetic order is undecided, since the lowest states are too close to rank with confidence."]}, "run_times": {"this_property": ["HSE06 single point with band energies, 2 runs (16 atoms, 16 k-points, bands at 5 k-points, spin-polarised): 6.5 to 13 min each on 16 vCPUs.", "PBEsol+U single point, 2 runs (16 atoms, 9 k-points, spin-polarised): 29 to 65 s each on 4 vCPUs (Intel Xeon).", "PBEsol+U single point (16 atoms, 9 k-points, spin-polarised): 35 s on 16 vCPUs (Intel Xeon).", "PBEsol+U search for the lowest filling of the orbitals (16 atoms, 9 k-points, spin-polarised, light settings): 2.4 min on 4 vCPUs (Intel Xeon).", "r²SCAN+rVV10 single point with independent-particle optics, 2 runs (16 atoms, 96 k-points, spin-polarised): 3.1 min (1 k-point for the optics, 53 empty bands) and 26 min (113 empty bands, k·p interpolation between the k-points) on 16 vCPUs (Intel Xeon).", "Together these used 13 vCPU-hours."]}}